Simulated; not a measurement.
{"formula": "Fr2LiCeCl6", "space_group": "Fm-3m", "property": "magnetic ground state among collinear orders", "method": {"name": "r²SCAN+U (U = 1 eV on Ce)", "program": "dft", "known_error": "On oxides and halides of Ce and uranium we have tested it on only two measured magnets, which are too few to give its error."}, "notes": ["The moments are spins alone, and a site's is that within a sphere whose radius is about 0.4 of its atom's shortest bond.", "The values with spin–orbit coupling rest on a further run, with no atom moved and the spins started along c. All the others leave it out. A small change in Ce's spin doesn't show that the coupling matters little.", "Nearly all the compounds of Fr from which the hull is built are copies of like elements' compounds, so a missing competing phase is likelier than usual.", "The electrons with a U may settle in several states, and this is the lowest that a search found in this cell. The moment on Ce is the spin alone, without the orbital moment, which opposes the spin and is usually larger.", "In our tests on UO₂, CeO₂ and CeF₃, the gap in r²SCAN+U was about 1 to 3 eV too narrow (against the measured gaps in Chen and Kaltsoyannis, J. Phys. Chem. C 126, 11426, 2022; Lukens et al., Chemical Science, 2023; and Itoh et al., Journal of Luminescence, 2009)."], "caution": "Some of these results are doubtful; see the notes after them.", "structure": {"cell": {"a": 10.753}, "sites": [["Fr", "8c", 0.25, 0.25, 0.25], ["Li", "4a", 0, 0, 0], ["Ce", "4b", 0.5, 0.5, 0.5], ["Cl", "24e", 0.2438, 0, 0]], "relaxed_in": "r²SCAN+U (U = 1 eV on Ce)", "starting_structure": "a guess, made by putting other elements into another crystal's structure, with its cell estimated from like compounds, by learned potentials and a fit to DFT's volumes"}, "values": {"magnetic_order": "ferromagnetic", "kind_of_order_is_decided_in_this_method": false, "net_moment_μB_per_formula_unit": 1.0, "magnetisation_T": 0.037, "site_moments_μB": {"Ce": 0.99}, "with_spin_orbit": {"sizes_of_spin_moments_μB": {"Ce": 0.98}, "net_spin_moment_μB_per_formula_unit": 0.99}, "without_it_on_the_same_k_points": {"sizes_of_spin_moments_μB": {"Ce": 0.99}, "net_spin_moment_μB_per_formula_unit": 1.0}, "list_of_orders": [{"order": "spins opposed in 2/3 of the Ce–Ce pairs at 7.60 Å", "energy_meV_per_magnetic_atom": -0.1}, {"order": "spins opposed in half of the Ce–Ce pairs at 7.60 Å", "energy_meV_per_magnetic_atom": -0.1}, {"order": "parallel spins", "energy_meV_per_magnetic_atom": 0}, {"order": "no moments", "energy_meV_per_magnetic_atom": 980}]}, "ground_state": {"method": "r²SCAN+U", "program": "dft", "energy_above_hull_meV_per_atom": 0}, "notes_on_the_results": {"notes": ["By their coarse meshes of k-points, the list's energies can be several meV off.", "The magnetic order is undecided, since the lowest states are too close to rank with confidence. One of them has opposed spins and no net moment, and the values are for another. The spins lie 7.6 Å or more apart and hardly couple, so they would be paramagnetic at all but the lowest temperatures.", "This is the lowest state found from four collinear starts. The list's distances and energies, per Ce, are from rougher runs with fewer k-points, on the structure relaxed from parallel spins. With the full k-points, and relaxed only where that promised a gain, the best other state lies within 0.1 meV per Ce of it. In the list, the state at +980 is a metal."]}}